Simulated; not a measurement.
{"formula": "Nb5Co", "space_group": "Cmmm", "property": "optical response and colour of a metal", "method": {"name": "r²SCAN", "program": "dft", "known_error": "In our tests on 21 metals, its reflectance near 633 nm missed the measured one by 4 percentage points in the median, but by 19 to 28 in copper, TiN and AuAl₂, and in an earlier test by 38 in VN."}, "notes": ["The spectrum is that of independent particles, without local fields or spin–orbit coupling. The free electrons' damping isn't calculated, but taken as 0.1 eV. The transitions between bands are smeared by 0.1 eV, and their lifetimes, which would smooth peaks and dips, are left out.", "A reflectance is a flat surface's at normal incidence, and the colour is that of its mirror reflection in daylight. They and ε are means over polarisations. The film is free-standing and has that mean ε, and the sunlight is AM1.5G. The sphere is far smaller than the wavelength, and a value for a range is a mean over photon energy.", "These are the figures of the magnetic order that is given, and can change much with that order. The plasma energy and colour can be far off if the moments are false.", "The lowest plasmon is taken as the first energy at which ε₁ rises through zero with an ε₂ under 2, or under 5 if that zero is sharp. The strongest peak of energy loss can lie far higher. Over 8 eV ε₁ often grazes zero, so the plasmon can be many eV wide, and another zero could have counted. Its energy hasn't been tested against measurement.", "The remaining notes are on the crystal's structure and ground state.", "r²SCAN puts the magnetic metals Cr, Fe and Co too low in energy beside many of their compounds, so one that has been made can seem unstable, most of all where that element is among its competing phases.", "r²SCAN can give a metal moments that are too large, or that the real one lacks, and can choose the wrong order."], "caution": "The crystal's structure or ground state is in some doubt; see the notes after the results.", "values": {"unscreened_plasma_energy_of_free_electrons_eV": 5.84, "least_unscreened_plasma_energy_over_polarisations_eV": 5.43, "polarisation_of_plasmon_and_onset": "along c", "lowest_plasmon_eV": 13.39, "interband_onset_eV": null, "reflectance_percent": {"450 nm": 58, "550 nm": 63, "633 nm": 65, "650 nm": 65}, "permittivity_at_633_nm": {"ε1": -8.2, "ε2": 30}, "interband_ε2": {"0.5 eV": 114, "0.75 eV": 65, "1 eV": 50, "1.25 eV": 39, "1.5 eV": 35, "2 eV": 29, "3 eV": 19, "5 eV": 16}, "plasmonic_quality_−ε1/ε2_at_633_nm": 0.28, "colour_CIELAB": {"L*": 83, "a*": 0, "b*": 4, "C*": 4}, "sunlight_absorbed_by_an_opaque_piece_percent": 32, "daylight_through_a_10_nm_film_percent": 16, "width_of_hyperbolic_range_eV": 0.0, "absorption_of_a_small_sphere_in_water_um2_per_um3": {"400 to 700 nm": 12, "700 to 1350 nm": 3.4}, "mean_interband_ε2_from_800_to_2500_nm": 55}, "structure": {"cell": {"a": 4.578, "b": 13.542, "c": 3.262}, "sites": [["Nb", "2a", 0, 0, 0], ["Nb", "4i", 0, 0.3396, 0], ["Nb", "4j", 0, 0.1641, 0.5], ["Co", "2c", 0.5, 0, 0.5]], "relaxed_in": "r²SCAN", "starting_structure": "a calculated one from the Alexandria database"}, "ground_state": {"method": "r²SCAN", "program": "dft", "energy_above_hull_meV_per_atom": 49, "magnetic_order": "ferromagnetic"}, "notes_on_the_results": {"notes": ["The free electrons' plasma energy is 5.84 eV (5.5 along a, 5.4 along b and 6.5 along c). The plasmon is given for light polarised along c, where the crystal conducts best. With the transitions between bands, the lowest plasmon lies at 13.39 eV, where that polarisation's ε₁ rises through zero and ε₂, with the free electrons' part, is 1.8.", "For light polarised along c, the ε₂ of the transitions between bands is already over 1 at 0.3 eV, the lowest energy that is looked at, so no onset is given. A clear window, in which it stays under 1 just above the plasmon, is looked for only where the plasmon lies under 5 eV.", "At 633 nm, depending on the polarisation, it reflects 63% along a, 65% along b and 67% along c, a contrast of 4 points.", "The absorption of a small sphere of it in water has no strong, clear peak between 0.5 and 5 eV, but rises to 32 μm² per μm³ by 5 eV. The sphere's plasmon needs ε₁ near −3.5 and a small ε₂.", "From 3.86 eV to 4.06 eV, ε₁ is negative for one polarisation and positive for another. But to count as hyperbolic it has to be larger in size than ε₂ in both, and no such range is 0.05 eV wide. Within that stretch it comes nearest at 3.96 eV, where ε is 0.48 + 18i along a, −3.7 + 16i along b and −1.3 + 15i along c.", "The remaining notes are on the crystal's structure and ground state.", "A non-collinear magnetic order, of which none was calculated, is likely to be lower."]}, "run_times": {"this_property": ["r²SCAN single point with independent-particle optics (6 atoms, 864 k-points, 432-point k-mesh for the optics, 104 bands, k·p interpolation between the k-points, spin-polarised): 2.5 min on 4 vCPUs (AMD EPYC)."]}}